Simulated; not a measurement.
{"series": "Zn(C2H5)2* → Zn(C2H5)* + C2H5* on Ir(111)", "what_changes": "the layer that covers the face", "about": "These values are gathered from the members' own records, and the series may have further members that aren't given here. A pair of members is compared in the methods that have both. The methods disagree on it if two put it in opposite orders, each by more than any stated margin, and it's otherwise too close to tell if one is within that margin. Signs are counted likewise. A percentage is null where the mean size is within the margin. Agreement between methods doesn't show that they're right.", "quantities": [{"quantity": "the top above the free molecule, in eV", "methods_and_checks": ["Plane-wave PAW DFT. rev-vdW-DF2 made the structures and vibrations, from starts that learned potentials proposed, and r²SCAN+rVV10, optB88-vdW and RPBE are single points on those structures. optB88-vdW is close kin to rev-vdW-DF2, so their agreement shows little. RPBE has no dispersion, so it binds large fragments too weakly, to the slab and to each other. A star marks what is adsorbed. Energies are electronic, with no zero-point energy unless they say so. PET-MAD ran with D3 dispersion. A covered cell keeps its whole layer, and no barrier to getting through that is counted. Against 15 barriers of small molecules on Ru, Rh, Ir and NiAl, derived from measurements (three are those of functionals that match molecular beams, one of them RPBE), the mean absolute error was 0.41 eV (46% of the mean size) in rev-vdW-DF2, 0.50 (55%) in r²SCAN+rVV10, 0.35 (39%) in optB88-vdW and 0.16 (18%) in RPBE. On average rev-vdW-DF2 put the 7 from the gas 0.56 eV (77%) too low, the 5 splittings on the surface 0.29 eV (31%) too low and the 3 recombinations 0.28 eV (22%) too high. In rev-vdW-DF2, 29 differences between them of over 0.2 eV (0.87 on average) were 58% off, and 86% had the right sign. So rev-vdW-DF2 missed our pass mark (0.2 eV and 25%, with differences under 50% off and 85% right in sign). RPBE met it. Trends between faces are barely tested. No measured case had a halogen, a precursor or a large ligand, or was on Mo or a silicide. That check is of clean faces. Among spectators only two values were checked, water's binding among O on Ru and CO's barrier to burning among O on Rh (with 0.44 of a layer, against the measured 0.5), and the mean absolute error was 0.18 eV (20% of the mean size) in rev-vdW-DF2, 0.33 (37%) in r²SCAN+rVV10, 0.18 (21%) in optB88-vdW and 0.27 (30%) in RPBE. These are too few for a pass."], "members": [{"member": "none", "rev-vdW-DF2": -1.84, "r²SCAN+rVV10": -2.41, "optB88-vdW": -1.8, "RPBE": -0.01}, {"member": "hfac*, 3 in the cell, or 1.9 a nm² (hfac is hexafluoroacetylacetonate, C5HO2F6)", "note": "Its own record lists doubts.", "rev-vdW-DF2": -1.8, "r²SCAN+rVV10": -2.55, "optB88-vdW": -1.9, "RPBE": 0.93}, {"member": "Me-amd*, 4 in the cell, or 2.5 a nm² (Me-amd is N,N'-dimethylacetamidinate, C4H9N2)", "note": "The saddle's mode hardly changes the reacting Zn–C distance, so it's mainly another motion, such as a turn, a slide or an approach to the slab. Its own record lists doubts.", "rev-vdW-DF2": -1.09, "r²SCAN+rVV10": -1.51, "optB88-vdW": -1.23, "RPBE": 1.04}, {"member": "acac*, 5 in the cell, or 3.1 a nm² (acac is acetylacetonate, C5H7O2)", "note": "Its own record lists doubts. ", "rev-vdW-DF2": 0.05, "r²SCAN+rVV10": -0.43, "optB88-vdW": 0.0, "RPBE": 2.41}, {"member": "C2H5*, 5 in the cell, or 4.8 a nm²", "note": "Its own record lists doubts.", "rev-vdW-DF2": -0.55, "r²SCAN+rVV10": -0.93, "optB88-vdW": -0.66, "RPBE": 1.4}, {"member": "Cl*, 7 in the cell, or 6.8 a nm²", "note": "The saddle's mode hardly changes the reacting Zn–C distance, so it's mainly another motion, such as a turn, a slide or an approach to the slab. Its own record lists doubts.", "rev-vdW-DF2": -1.19, "r²SCAN+rVV10": -1.54, "optB88-vdW": -1.37, "RPBE": 0.53}, {"member": "F*, 12 in the cell, or 11.6 a nm²", "rev-vdW-DF2": -2.74, "r²SCAN+rVV10": -3.39, "optB88-vdW": -3.0, "RPBE": -1.27}, {"member": "Zn*, 16 in the cell, or 15.5 a nm²", "note": "Its own record lists doubts.", "rev-vdW-DF2": -0.3, "r²SCAN+rVV10": -0.67, "optB88-vdW": -0.38, "RPBE": 0.81}], "agreement": {"margin": 0.05, "all methods but RPBE": {"on_each_member's_sign": {"agree": 7, "disagree": 0, "too_close_to_tell": 1}, "on_each_pair's_order": {"agree": 26, "disagree": 0, "too_close_to_tell": 2}}, "all methods": {"on_each_member's_sign": {"agree": 1, "disagree": 6, "too_close_to_tell": 1}, "on_each_pair's_order": {"agree": 22, "disagree": 5, "too_close_to_tell": 1}}, "r²SCAN+rVV10 against rev-vdW-DF2": {"on_each_member's_sign": {"agree": 7, "disagree": 0, "too_close_to_tell": 1}, "on_each_pair's_order": {"agree": 26, "disagree": 0, "too_close_to_tell": 2}, "mean_difference": -0.496, "mean_absolute_difference_as_percent_of_the_mean_size": 41.5, "mean_absolute_difference_in_changes_between_members_as_percent_of_their_mean_size": 15.5}, "optB88-vdW against rev-vdW-DF2": {"on_each_member's_sign": {"agree": 7, "disagree": 0, "too_close_to_tell": 1}, "on_each_pair's_order": {"agree": 27, "disagree": 0, "too_close_to_tell": 1}, "mean_difference": -0.11, "mean_absolute_difference_as_percent_of_the_mean_size": 10.0, "mean_absolute_difference_in_changes_between_members_as_percent_of_their_mean_size": 9.5}, "RPBE against rev-vdW-DF2": {"on_each_member's_sign": {"agree": 1, "disagree": 5, "too_close_to_tell": 2}, "on_each_pair's_order": {"agree": 23, "disagree": 4, "too_close_to_tell": 1}, "mean_difference": 1.91, "mean_absolute_difference_as_percent_of_the_mean_size": 160.0, "mean_absolute_difference_in_changes_between_members_as_percent_of_their_mean_size": 55.1}}}]}